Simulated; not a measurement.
{"formula": "K2NaOI", "space_group": "P4/mmm", "property": "spin–orbit splittings at the band edges", "method": {"name": "r²SCAN with spin–orbit coupling", "program": "dft", "known_error": "In our tests on 11 semiconductors with no atom heavier than tellurium, r²SCAN's split-off energies were typically 5% under the measured ones (in Carrier and Wei, arXiv:cond-mat/0403409), while its gaps are usually too narrow, and its spin splittings have had only one test against measurement (Sakano et al., arXiv:1205.3005)."}, "notes": ["The bands, and so the gap, were made self-consistent with spin–orbit coupling, with no atom moved.", "The crystal has an inversion, which with time reversal keeps every level twofold, so no band's spins are split.", "The remaining notes are on the crystal's structure and ground state.", "The gap in r²SCAN+rVV10 is typically 20 to 30% too narrow, by our tests."], "values": {"r²SCAN_gap_without_the_coupling_eV": 1.81, "r²SCAN_gap_with_the_coupling_eV": 1.79, "valence_top_at": "Γ", "conduction_bottom_at": "Γ", "valence_spin_splitting_meV": 0, "valence_spin_splitting_coefficient_α_eV_Å": 0, "conduction_spin_splitting_meV": 0, "conduction_spin_splitting_coefficient_α_eV_Å": 0}, "structure": {"cell": {"a": 5.367, "c": 4.562}, "sites": [["K", "2e", 0, 0.5, 0.5], ["Na", "1a", 0, 0, 0], ["O", "1b", 0, 0, 0.5], ["I", "1c", 0.5, 0.5, 0]], "relaxed_in": "r²SCAN+rVV10", "starting_structure": "a calculated one from the Alexandria database"}, "ground_state": {"method": "r²SCAN+rVV10", "program": "dft", "energy_above_hull_meV_per_atom": 49, "magnetic_order": "none"}, "notes_on_the_results": {"notes": ["Without the coupling, neither edge is a threefold level that lies clear of the other bands, so no split-off energy is given."]}, "run_times": {"this_property": ["r²SCAN single point, 2 runs (5 atoms): 8 s (72 k-points) and 11 s (288 k-points) on 4 vCPUs (Intel Xeon).", "r²SCAN single point with band energies, 2 runs (5 atoms, 72 k-points): 8 s (bands at 4 k-points) and 12 s (bands at 54 k-points) on 4 vCPUs (Intel Xeon).", "r²SCAN+SOC single point with band energies (5 atoms, 72 k-points, with a search for the band edges over many further k-points): 5 s on 16 vCPUs (Intel Xeon).", "Together these used 3.9 vCPU-minutes."]}}